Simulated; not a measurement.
{"formula": "CeBi2O4Br", "space_group": "P4/mmm", "property": "relaxed structure and formation energy", "method": {"name": "r²SCAN+U (U = 1 eV on Ce)", "program": "dft", "known_error": "On oxides and halides of Ce and uranium in our tests, it missed measured formation enthalpies by 0.04 eV per atom on average."}, "notes": ["A learned potential took the relaxation's first steps, and DFT finished it. No distortion of lower symmetry was looked for, except any that an order of spins or orbitals brings, so the crystal may be unstable against one.", "The values with spin–orbit coupling rest on a further run, with no atom moved and the spins started along c. All the others leave it out. Without spin–orbit coupling, the formation energy of a compound of Pb or Bi is probably too low.", "The hull is built from a list of measured and predicted phases of these elements, in the same method. Most of those were relaxed by a learned potential and then loosely by DFT, which in a few left the potential's cell as it was.", "The energies of the metals with a U, and of O₂, F₂ and Cl₂, each have a shift that is fitted to measured formation enthalpies.", "Our list of phases has no other structure of this formula, so none was compared.", "The formation energy isn't corrected for spin–orbit coupling.", "r²SCAN+U can choose the wrong magnetic order, or give one to a crystal that really has none."], "caution": "Some of these results are doubtful; see the notes after them.", "values": {"formation_energy_eV_per_atom": -2.2, "energy_above_hull_meV_per_atom": 0, "band_gap_eV": 0.0, "states_at_fermi_level_per_eV_per_atom": 0.25, "unenhanced_sommerfeld_coefficient_mJ_per_K2_per_mol_of_atoms": 0.6, "density_g_per_cm3": 8.01, "volume_Å3_per_atom": 18.2, "magnetic_order": "antiferromagnetic", "kind_of_order_is_decided_in_this_method": false, "net_moment_μB_per_formula_unit": 0.0, "band_gap_with_spin_orbit_eV": 0.0, "states_at_fermi_level_with_spin_orbit_per_eV_per_atom": 0.29, "dimensions_of_bonding": 3, "is_polar": false, "nearest_neighbours_Å": {"Bi–O": 2.26, "Ce–O": 2.47, "Bi–Br": 3.5}, "neighbours": {"Ce": "8 O at 2.47 Å [CeO₈ cube]", "Bi": "4 O at 2.26 Å and 4 Br at 3.50 Å", "O": "2 Bi at 2.26 Å and 2 Ce at 2.47 Å", "Br": "8 Bi at 3.50 Å"}, "shortest_distances_of_other_pairs_Å": {"Ce–Bi": 3.78, "Ce–Ce": 3.97, "Bi–Bi": 3.97}, "lowest_mixture_of_other_formulas": [{"formula": "Bi4O5Br2", "space_group": "P2_1", "share_of_atoms": 0.458, "formation_energy_eV_per_atom": -1.364, "structure_is_from": "the Materials Project"}, {"formula": "CeO2", "space_group": "Fm-3m", "share_of_atoms": 0.375, "formation_energy_eV_per_atom": -3.768, "structure_is_from": "the Materials Project"}, {"formula": "BiOBr", "space_group": "P4/nmm", "share_of_atoms": 0.125, "formation_energy_eV_per_atom": -1.292, "structure_is_from": "the Materials Project"}, {"formula": "Bi", "share_of_atoms": 0.042}], "energy_above_that_mixture_meV_per_atom": 0}, "structure": {"cell": {"a": 3.972, "c": 9.228}, "sites": [["Ce", "1a", 0, 0, 0], ["Bi", "2h", 0.5, 0.5, 0.2745], ["O", "4i", 0, 0.5, 0.1586], ["Br", "1b", 0, 0, 0.5]], "relaxed_in": "r²SCAN+U (U = 1 eV on Ce)", "before_relaxation": {"source": "a calculated one from the Alexandria database", "space_group": "P4/mmm", "cell": {"a": 4.013, "c": 9.106}, "sites": [["Ce", "1a", 0, 0, 0], ["Bi", "2h", 0.5, 0.5, 0.2769], ["O", "4i", 0, 0.5, 0.1562], ["Br", "1b", 0, 0, 0.5]]}}, "notes_on_the_results": {"notes": ["The states at the Fermi level are averaged over about 0.1 eV. Its bands overlap so little that this average may be what gives it most of them, so they and the Sommerfeld coefficient are only rough.", "Through its 8 O, Ce shares edges with 4 Ce and 8 Bi. Through its 4 O and 4 Br, Bi shares faces with 5 Bi, edges with 4 Ce and 4 Bi, and corners with 8 Bi.", "The formation energy is relative to Ce's fitted energy, rhombohedral Bi, O₂'s fitted energy and solid Br₂.", "The relaxed crystal is itself among the listed phases, one built by analogy with a form of NdBi₂O₄Br.", "The magnetic order is undecided, since the lowest states are too close to rank with confidence.", "An order of the f orbitals strains the crystal by up to 0.4%, which is averaged out in the structure that is given.", "Occupations of the f shells' natural orbitals, out of 1 for each spin, with U = 1 eV on Ce: Ce, majority 0.87, 0.05, 0.02 × 2, 0.01 × 3 and minority 0.05, 0.02 × 3, 0.01 × 3.", "The electrons with a U may settle in several states, and this is the lowest that a search found in this cell. The orbitals with a U have less symmetry than the starting structure, and the atoms were free to follow. The moment on Ce is the spin alone, without the orbital moment, which opposes the spin and is usually larger.", "It has no gap, as the valence and conduction bands overlap, by at least 0.07 eV.", "With spin–orbit coupling it has no gap, as the valence and conduction bands overlap by at least 0.07 eV. Without it there is none, as they overlap by at least 0.07 eV. The two overlaps come from different k-points, so a change in them needn't all be the coupling's.", "The crystal comes out as a metal with its U, which suits insulators: a U favours moments, and an order of charges or orbitals that would open a gap can be missed."]}, "run_times": {"relaxation_and_ground_state": ["The learned potential PET-MAD, first guess at the structure, which DFT may not use (8 atoms): 14 s on 4 vCPUs (AMD EPYC).", "r²SCAN+U single point, 23 runs: from 24 s (8 atoms, 144 k-points, light settings) to 3.0 min (8 atoms, 64 k-points, spin-polarised) on 4 vCPUs (Intel Xeon), summing to 23 min.", "r²SCAN+U single point, 3 runs (32 atoms, spin-polarised, light settings): from 38 s (40 k-points) to 60 s (36 k-points) on 16 vCPUs (Intel Xeon), summing to 2.4 min.", "r²SCAN+U search for the lowest filling of the orbitals, 3 runs (spin-polarised, light settings): from 24 s (16 atoms, 8 k-points) to 1.7 min (8 atoms, 16 k-points) on 4 vCPUs (Intel Xeon), summing to 3.4 min.", "r²SCAN+U relaxation, 5 runs (spin-polarised): from 70 s (8 atoms, 252 k-points, 7 steps) to 2.9 min (8 atoms, 600 k-points, 6 steps) on 16 vCPUs (Intel Xeon), summing to 9.4 min.", "r²SCAN+U single point with band energies, 3 runs (16 atoms, 300 k-points, spin-polarised): from 52 s (bands at 32 k-points) to 94 s (bands at 158 k-points) on 16 vCPUs (Intel Xeon), summing to 3.8 min.", "r²SCAN+U single point with density of states (16 atoms, 72 k-points, 576-point k-mesh for the density of states, spin-polarised): 32 s on 16 vCPUs (Intel Xeon).", "r²SCAN+U+SOC single point with density of states (16 atoms, 72 k-points, 576-point k-mesh for the density of states): 3.7 min on 16 vCPUs (AMD EPYC).", "r²SCAN+U+SOC single point with band energies (16 atoms, 72 k-points, bands at 16 k-points): 4.4 min on 16 vCPUs (Intel Xeon).", "Together these used 8.3 vCPU-hours."]}}